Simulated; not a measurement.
{"formula": "AgCdAlTe3", "space_group": "Cm", "property": "point defect", "of": {"defect": "Fe on Al's site"}, "method": {"name": "DD-RSH-CAM supercell at one k-point, with the atoms held where r²SCAN+rVV10 left them after a search in PBEsol, and corrected for its size", "program": "VASP 6.6.1, with our DFT code for the band gap and the permittivities, and pydefect 0.10.1 for the correction", "known_error": "Only four levels of V to Ni in semiconductors were checked, which were 0.5 eV from measured ones on average and up to 1.2."}, "notes": ["Charges from +1 to −3 were calculated, in a supercell of 48 atoms whose images lie 10.9 Å apart. There, at one mean-value k-point, away from Γ, VASP relaxed 26 defect structures with PBEsol, and then, with r²SCAN+rVV10, the best at each charge that the defect held. A relaxation stops, often at its first step in the second functional, once it is predicted to gain under 4 meV more in the first or 8 meV in the second, and that gain is counted. One that runs out of steps may have up to 50 meV left. The size correction (after Kumagai and Oba) uses a static permittivity of 9.8 to 10.3 by axis.", "Where Fe has a partly filled d or f shell, its levels are less sure, since its structures and spins come from semilocal functionals, and a hybrid too can misplace such a shell.", "Only the nearest neighbours are listed, so longer bonds may be left out.", "The remaining notes are on the crystal's structure and ground state.", "r²SCAN+rVV10 puts Cu's and Ag's filled d levels too high, so such a compound's gap is typically 0.6 to 1.1 eV too narrow, and can close."], "caution": "Some of these results are doubtful; see the notes after them.", "values": {"host_band_gap_eV": 1.65, "stable_charges": [0, -1], "further_charges_may_be_stable": true, "transition_levels": [{"charges": "0/-1", "above_valence_band_eV": null, "below_conduction_band_eV": null}]}, "structure": {"cell": {"a": 14.828, "b": 4.427, "c": 6.434, "beta": 115.74}, "sites": [["Ag", "2a", 0, 0, 0], ["Cd", "2a", 0.3283, 0, 0.3257], ["Al", "2a", 0.6595, 0, 0.6421], ["Te", "2a", 0.1602, 0, 0.8833], ["Te", "2a", 0.5014, 0, 0.2558], ["Te", "2a", 0.8242, 0, 0.5899]], "relaxed_in": "r²SCAN+rVV10", "starting_structure": "a calculated one, made by putting other elements into a structure from the Materials Project or the Crystallography Open Database and relaxing it with the learned potential PET-OMat"}, "ground_state": {"method": "r²SCAN+rVV10", "program": "our DFT code", "energy_above_hull_meV_per_atom": 20, "magnetic_order": "none"}, "notes_on_the_results": {"notes": ["VASP then ran DD-RSH-CAM on three of the defect's structures and on the perfect cell, with the atoms held. Those are the states that were stable in r²SCAN or might become so, with any other spin that lay lowest in PBEsol but that neither of the two could hold, and the hybrid hasn't tested any other charge. The valence-band top is the perfect cell's highest level, moved by r²SCAN's step from its k-point to the true top, and the gap of 1.6 eV is DD-RSH-CAM's by our DFT code. These values leave out spin–orbit coupling, which narrows the ground state's gap by 0.07 eV. DD-RSH-CAM's share of exact exchange falls from 100% at short range to 13% at long range, which is the inverse of the crystal's electronic permittivity, and is half way between at 0.4 Å.", "As the Fermi level rises through the gap, the defect's charge goes from 0 to −1. (0/−1) isn't settled: at a charge of 0, a further hole may well be held like the one before it, but this method can't show by how much. It isn't known whether the defect can turn positive.", "Counting from the valence-band top, the study from r²SCAN+rVV10's energies, in HSE06's gap of 1.3 eV, has (0/−1) at 0.48 eV. That puts (0/−1) 0.84 eV below HSE06's conduction-band bottom.", "At a charge of −1, with four unpaired electrons and 98% of the atoms' spin on one Fe, it has 4 Te at 2.57 to 2.69 Å, where Al had 4 Te at 2.57 to 2.70 Å.", "At a charge of −1, DD-RSH-CAM leaves a force of 0.8 eV/Å, net of any in the perfect cell, on an atom, so that state might gain up to some tenths of an eV by relaxing.", "These further numbers aren't settled. By DD-RSH-CAM's own states, at 0, −1 and −2, (0/−1) lies 0.17 eV inside the valence band."]}, "run_times": {"this_property": ["Our DFT code, r²SCAN DFPT permittivity and Born charges with their ground state (6 atoms, 135 k-points, further k-points of its own for the field's response): 39 s on 16 vCPUs (AMD EPYC).", "Our DFT code, RPA@r²SCAN dielectric matrix at one q-point with its ground state (6 atoms, 4 k-points, 794 empty bands, 150 eV screening cutoff): 16 s on 16 vCPUs (AMD EPYC).", "Our DFT code, DD-RSH-CAM single point (6 atoms, 72 k-points): 86 s on 16 vCPUs (AMD EPYC).", "Our DFT code, DD-RSH-CAM's screened stand-in single point with band energies (6 atoms, 72 k-points, bands at 2 k-points): 91 s on 16 vCPUs (AMD EPYC).", "Our DFT code, r²SCAN single point, 2 runs (6 atoms): 5 s (48 k-points) and 29 s (192 k-points) on 4 vCPUs.", "Our DFT code, r²SCAN single point with band energies (6 atoms, 135 k-points, bands at 164 k-points): 17 s on 16 vCPUs (Intel Xeon).", "Our DFT code, r²SCAN single point with band energies (6 atoms, 135 k-points, bands at 21 k-points): 22 s on 4 vCPUs (Intel Xeon Platinum 8488C).", "Our DFT code, HSE06 single point with band energies (6 atoms, 72 k-points, bands at 2 k-points): 77 s on 16 vCPUs (AMD EPYC).", "Our DFT code, HSE06 single point (6 atoms, 72 k-points): 59 s on 16 vCPUs (AMD EPYC).", "Our DFT code, r²SCAN single point with band energies (6 atoms, 135 k-points, bands at 4 k-points): 14 s on 4 vCPUs (AMD EPYC).", "Our DFT code, r²SCAN DFPT Γ-point phonons, permittivity and Born charges with their ground state (6 atoms, 135 k-points, further k-points of its own for the field's response): 66 s on 16 vCPUs (AMD EPYC).", "pydefect, finite-size charge corrections, 29 runs: 1 to 4 s each on 4 vCPUs (AMD EPYC), summing to 62 s.", "Its runs, timed or not, include those on the perfect crystal, and the semilocal search for the defect's structures."]}}